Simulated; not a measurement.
{"formula": "LiVO2", "space_group": "C2/m", "property": "magnetic ground state among collinear orders", "method": {"name": "r²SCAN+U (U = 1 eV on V)", "program": "dft", "known_error": "On oxides and halides with a U in our tests, it told rightly whether a magnet has a net moment or is an antiferromagnet in 158 of 184, missed measured ordered moments by 0.3 μB on average, and gave an order to 10 of 11 that really have none. Its competing phases and elements may have used one too. Put on one zero, their energies agreed within 0.13 meV per atom in nine of ten, but about one magnetic run in fifty ended in another state."}, "notes": ["The moments are spins alone, and a site's is that within a sphere whose radius is about 0.4 of its atom's shortest bond.", "In our tests on oxides, the gap in r²SCAN with a U missed measured ones by 0.5 eV on average, and was about as often too wide as too narrow.", "With a U, an order of the d orbitals can distort a crystal far more than it really does."], "caution": "Some of these results are doubtful; see the notes after them.", "structure": {"cell": {"a": 5.087, "b": 2.905, "c": 5.153, "beta": 110.09}, "sites": [["Li", "2a", 0, 0, 0], ["V", "2d", 0, 0.5, 0.5], ["O", "4i", 0.2402, 0, 0.7315]], "relaxed_in": "r²SCAN+U (U = 1 eV on V)", "starting_structure": "a calculated one from the Materials Project"}, "values": {"magnetic_order": "antiferromagnetic", "kind_of_order_is_decided_in_this_method": false, "net_moment_μB_per_formula_unit": 0.0, "site_moments_μB": {"V": [1.48, -1.48]}, "list_of_orders": [{"order": "the ground state's order (spins opposed in 2/3 of the V–V pairs at 2.94 Å, 2/3 at 5.09 Å and 2/3 at 5.11 Å)", "energy_meV_per_magnetic_atom": -40}, {"order": "spins opposed in 2/3 of the V–V pairs at 2.94 Å, 2/3 at 5.09 Å and half at 5.11 Å", "energy_meV_per_magnetic_atom": -40}, {"order": "spins opposed in 2/3 of the V–V pairs at 2.94 Å, 2/3 at 5.09 Å and 1/3 at 5.11 Å", "energy_meV_per_magnetic_atom": -40}, {"order": "spins opposed in 2/3 of the V–V pairs at 2.94 Å, 1/3 at 5.09 Å and 2/3 at 5.11 Å", "energy_meV_per_magnetic_atom": -32}, {"order": "parallel spins", "energy_meV_per_magnetic_atom": 0}]}, "ground_state": {"method": "r²SCAN+U", "program": "dft", "energy_above_hull_meV_per_atom": 0}, "notes_on_the_results": {"notes": ["By their coarse meshes of k-points, the list's energies can be several meV off.", "The crystal's relaxation began in space group R-3m with 4 atoms in the primitive cell, and didn't keep that symmetry.", "The magnetic order is undecided, since the states that were compared may fill their orbitals differently. The values are for the one that ends lowest. Spins are parallel out to 2.91 Å, and opposed in all of the V–V pairs at 2.93 Å. The spins form alternating (100) layers, 2.4 Å apart.", "This is the lowest state found from ten collinear starts. The list's distances and energies, per V, are from rougher runs with fewer k-points, on the structure relaxed from parallel spins. With the two compared states relaxed and with the full k-points, this state lies 57 meV per V below parallel spins. The list leaves out further states, from −32 up.", "This order drops a symmetry axis through the V ions, whose partly filled d level can then take a filling of its orbitals that parallel spins may have missed. So its difference from parallel spins may not be a coupling of the spins, and the order is in doubt.", "The electrons with a U may settle in several states, and this is the lowest that a search found in this cell. The orbitals with a U have less symmetry than the starting structure, and the atoms were free to follow."]}}